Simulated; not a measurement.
{"formula": "TiNbSn", "space_group": "Cmcm", "property": "surface energy and work function", "of": {"face": "(0 1 0)", "termination": "Ti, with Sn at 0.35 Å beneath it as cut"}, "method": {"name": "r²SCAN on a slab", "program": "dft", "known_error": "In our r²SCAN tests on four faces of Fe and Ni, work functions were 0.25 to 1.0 eV too low, and Fe's mean surface energy matched measurement; other magnets' are untested."}, "notes": ["The slab was started in the crystal's magnetic order, and no other was tried at the face.", "The surface stress is rough: in our test on one face of a metal, it went from 0.8 to 1.9 N/m with the mesh and the thickness.", "The moments are sizes, for each element's outermost atoms, however deep those lie. Each is within a sphere whose radius is about 0.4 of its atom's shortest bond, so a change in that bond at the face changes the value by that alone.", "The cut breaks 25.0 Ti–Sn (2.98 to 2.99 Å) and 12.5 Ti–Ti (3.06 Å) bonds per nm², for the two new faces together.", "The slab is bare and stoichiometric. A learned potential (PET-OMat) chose its cut and starting positions, from which r²SCAN relaxed it. A reconstruction may have been missed, and no other thickness was tried.", "The values leave out spin–orbit coupling."], "caution": "The crystal's structure or ground state is in some doubt; see the notes after the results.", "structure": {"cell": {"a": 3.519, "b": 14.007, "c": 4.547}, "sites": [["Ti", "4c", 0, 0.0733, 0.25], ["Nb", "4c", 0, 0.7381, 0.25], ["Sn", "4c", 0, 0.4014, 0.25]], "relaxed_in": "r²SCAN", "starting_structure": "a calculated one from the Open Quantum Materials Database", "slab": {"atoms": 24, "thickness_A": 14.0, "surface_cell": {"a": 4.55, "b": 7.04, "gamma": 90.0}}}, "values": {"surface_energy_J_per_m2": 1.03, "work_function_eV": 3.86, "tensile_surface_stress_averaged_over_directions_N_per_m": 0.8, "outer_atoms_move_out_from_slab_middle_A": {"Ti": -0.17}, "moment_within_spheres_of_topmost_atoms_μB": {"Ti": 0.85}, "their_moment_within_spheres_in_the_crystal_μB": {"Ti": 0.47}}, "ground_state": {"method": "r²SCAN", "program": "dft", "energy_above_hull_meV_per_atom": 11, "magnetic_order": "antiferromagnetic"}, "notes_on_the_results": {"notes": ["The remaining notes are on the crystal's structure and ground state.", "DFT often gives a metal weak moments that the real one lacks, so this one's may not be real."]}, "run_times": {"this_property": ["The learned potential PET-OMat, first guess at the structure, which DFT may not use (12 atoms): 13 s on 4 vCPUs (AMD EPYC).", "The learned potential PET-OMat, screening and relaxations of candidate slabs, 3 runs (at most 96 atoms): from 44 s (1 face) to 2.1 min (14 faces) on 16 vCPUs, summing to 3.6 min.", "r²SCAN relaxation in a fixed cell (24 atoms, 48 k-points, spin-polarised, cell with vacuum, 5 steps): 5 s on one H100 GPU.", "r²SCAN relaxation in a fixed cell, 2 runs (36 atoms, 30 k-points, spin-polarised, cell with vacuum, 5 steps): 1.7 to 3.7 min each on 16 vCPUs (Intel Xeon).", "r²SCAN single point, 5 runs (spin-polarised): from 39 s (24 atoms, 96 k-points, cell with vacuum) to 1.8 min (36 atoms, 56 k-points, cell with vacuum) on 16 vCPUs, summing to 6.3 min.", "r²SCAN single point (12 atoms, 960 k-points, spin-polarised): 2.3 min on 4 vCPUs (Intel Xeon 6975P-C).", "Together these used 4.2 vCPU-hours and 5 s of an H100.", "These runs were for 3 cuts of its faces together."]}}